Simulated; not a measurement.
{"formula": "C12H8F2N2", "space_group": "P2_1/c", "property": "Bader charges", "method": {"name": "r²SCAN+rVV10, with Bader's analysis of the density", "program": "our DFT code", "known_error": "In our tests on over 100 crystals, our DFT code's and VASP's mean charges of an element differed by 0.01 e in the median, and by about 0.3 e at most, in perchlorates, where our DFT code's match a calculation with all the electrons."}, "notes": ["Sites are numbered by element in the order of the structure's list, and are given only where an element's atoms differ by 0.05 e or more.", "A Bader charge is not an oxidation state: in a salt it's usually smaller, and in an alloy it also counts how the atoms share the space.", "Our own script averages the atoms' charges, and gives any maximum of the density on a bond between two like atoms of a non-metal or metalloid to those atoms.", "The remaining notes are on the crystal's structure and ground state.", "In a crystal of molecules, the gap in r²SCAN+rVV10 was typically 35 to 45% narrower than by G₀W₀ in our tests."], "values": {"mean_charges_e": {"C": 0.14, "H": 0.09, "N": -0.52, "F": -0.69}, "charges_of_unlike_sites_e": {"C1": -0.01, "C2": 0.39, "C3": 0.02, "C4": -0.02, "C5": 0.45, "C6": 0.01}, "mean_basin_volumes_Å3": {"C": 10.2, "H": 6.2, "N": 13.7, "F": 17.0}}, "structure": {"cell": {"a": 3.747, "b": 5.727, "c": 21.843, "beta": 91.5}, "sites": [["C", "4e", 0.0261, 0.0803, 0.3677], ["C", "4e", 0.0812, 0.1379, 0.4294], ["C", "4e", 0.1343, 0.2317, 0.3222], ["C", "4e", 0.241, 0.149, 0.9454], ["C", "4e", 0.2947, 0.0606, 0.8399], ["C", "4e", 0.3489, -0.004, 0.9006], ["H", "4e", 0.1025, 0.0837, 0.6441], ["H", "4e", 0.0964, 0.1907, 0.2742], ["H", "4e", 0.2741, 0.1066, 0.9933], ["H", "4e", 0.4742, 0.6697, 0.412], ["N", "4e", 0.0368, 0.0254, 0.5275], ["F", "4e", 0.4035, 0.5877, 0.296]], "relaxed_in": "r²SCAN+rVV10", "starting_structure": "a measured one from the Crystallography Open Database"}, "ground_state": {"method": "r²SCAN+rVV10", "program": "our DFT code", "energy_above_hull_meV_per_atom": 378, "magnetic_order": "none"}, "notes_on_the_results": {"notes": ["The remaining notes are on the crystal's structure and ground state.", "Its volume ends 5% smaller than in the measured structure from which it began. The calculation leaves out thermal and zero-point expansion."]}, "run_times": {"this_property": ["Our DFT code, r²SCAN+rVV10 single point with Bader charges (48 atoms, 80 k-points): 45 s on 16 vCPUs (Intel Xeon)."]}}